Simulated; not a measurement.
{"formula": "SrWN3", "space_group": "P1", "property": "Pockels effect", "method": {"name": "r²SCAN perturbation theory for χ⁽²⁾, the Raman tensors, the Born charges and the vibrations at Γ, in a clamped cell at 0 K and at low optical frequency", "program": "Our DFT code, with our own scripts for combining those by Veithen, Gonze and Ghosez's formula", "known_error": "In our tests on three crystals whose gaps in r²SCAN are under 1.5 eV, CdSe's r was 0.9 times the measured one, GaAs's 1.4 times, and CuCl's had the wrong sign."}, "notes": ["r is in Voigt's notation, with x along a and y in the plane of a and b. Symmetry gives the entries that aren't listed, and all change sign in the inverted crystal.", "Each largest value is over all polarisations of the light and directions of the field. The field's sense, which isn't given, is the one that makes r positive, and its parts' signs follow that.", "A field E changes the refractive index n by −n³rE/2.", "The electrons' and the ions' parts are given for the six largest entries only.", "The values leave out spin–orbit coupling.", "The remaining notes are on the crystal's structure and ground state.", "The gap in r²SCAN is typically 20 to 30% too narrow, by our tests."], "values": {"largest_r_pm_per_V": 13.5, "largest_n3r_pm_per_V": 293, "largest_n3r_over_the_permittivity_along_the_field_pm_per_V": 17.7, "of_the_largest_r": {"light_polarised": "at θ = 72° from z and φ = −170° from x", "field": "at θ = 73° from z and φ = 174° from x", "electrons_part_pm_per_V": 2.85, "ions_part_pm_per_V": 10.6, "clamped_permittivity_along_the_field": 17.7, "vibrations_that_give_most": [{"frequency_cm-1": 723, "part_pm_per_V": 3.16, "kinetic_energy": "96% on N"}, {"frequency_cm-1": 119, "part_pm_per_V": 1.88, "kinetic_energy": "52% on W and 41% on Sr"}, {"frequency_cm-1": 340, "part_pm_per_V": 1.81, "kinetic_energy": "94% on N"}]}, "of_the_largest_n3r": {"light_polarised": "at θ = 81° from z and φ = −176° from x", "field": "at θ = 70° from z and φ = 175° from x", "refractive_index": 2.82, "r_pm_per_V": 13.0, "electrons_part_pm_per_V": 2.27, "ions_part_pm_per_V": 10.8, "vibrations_that_give_most": [{"frequency_cm-1": 723, "part_pm_per_V": 3.08, "kinetic_energy": "96% on N"}, {"frequency_cm-1": 119, "part_pm_per_V": 2.07, "kinetic_energy": "52% on W and 41% on Sr"}]}, "of_the_largest_n3r_over_the_permittivity": {"light_polarised": "at θ = 83° from z and φ = −176° from x", "field": "at θ = 57° from z and φ = −163° from x", "refractive_index": 2.832, "r_pm_per_V": 11.8, "electrons_part_pm_per_V": 2.51, "ions_part_pm_per_V": 9.32, "clamped_permittivity_along_the_field": 15.1, "vibrations_that_give_most": [{"frequency_cm-1": 723, "part_pm_per_V": 2.3, "kinetic_energy": "96% on N"}, {"frequency_cm-1": 340, "part_pm_per_V": 1.53, "kinetic_energy": "94% on N"}]}, "r_pm_per_V": {"r11": -10.7, "r33": 9.61, "r13": 5.21, "r51": 4.9, "r32": 3.31, "r53": 2.7, "r61": -2.01, "r42": -1.72, "r23": -1.7, "r31": 1.6, "r43": 1.46, "r12": 1.16, "r41": 0.96, "r22": -0.95, "r63": 0.92, "r52": 0.76, "r62": 0.66, "r21": 0.54}, "electrons_parts_pm_per_V": {"r11": -0.85, "r33": 3.16, "r13": 2.27, "r51": 2.97, "r32": 0.74, "r53": 2.48}, "ions_parts_pm_per_V": {"r11": -9.87, "r33": 6.45, "r13": 2.94, "r51": 1.92, "r32": 2.57, "r53": 0.22}, "refractive_indices_for_light_polarised": {"at θ = 55° from z and φ = −96° from x": 2.338, "at θ = 49° from z and φ = 136° from x": 2.785, "at θ = 60° from z and φ = 17° from x": 2.909}}, "structure": {"cell": {"a": 3.666, "b": 6.343, "c": 6.63, "alpha": 110.07, "beta": 96.37, "gamma": 91.06}, "sites": [["Sr", "1a", 0, 0, 0], ["Sr", "1a", 0.063, 0.531, 0.4702], ["W", "1a", 0.4754, 0.5088, 0.9824], ["W", "1a", 0.5509, 0.0313, 0.477], ["N", "1a", 0.068, 0.101, 0.4238], ["N", "1a", 0.5142, 0.3341, 0.1436], ["N", "1a", 0.5217, 0.8064, 0.1672], ["N", "1a", 0.5648, 0.8615, 0.6422], ["N", "1a", 0.6461, 0.3712, 0.6832], ["N", "1a", 0.9494, 0.4867, 0.8472]], "relaxed_in": "r²SCAN", "starting_structure": "a calculated one from the Materials Project"}, "ground_state": {"method": "r²SCAN", "program": "our DFT code", "energy_above_hull_meV_per_atom": 51, "magnetic_order": "none"}, "notes_on_the_results": {"notes": ["The electrons' response keeps r²SCAN's own gap, which is about 1.4 eV on its k-mesh, though a mesh can miss the band edges. The cell is clamped, as above its acoustic resonances, so the part that a piezoelectric strain adds is left out.", "The remaining notes are on the crystal's structure and ground state.", "An estimate puts this formula's other structure higher. It rests on a stored DFT result in VASP's r²SCAN+rVV10, shifted by a fit to the scale of our DFT code's r²SCAN. Only the shift depends on a structure that a learned potential relaxed."]}, "run_times": {"this_property": ["Our DFT code, r²SCAN DFPT Raman tensors and χ⁽²⁾ with their ground state (10 atoms, 112 k-points, further k-points of its own for the field's response): 1.9 min on 16 vCPUs (AMD EPYC).", "Our DFT code, r²SCAN DFPT Γ-point phonons, permittivity and Born charges with their ground state (10 atoms, 112 k-points, further k-points of its own for the field's response): 2.2 min on 4 vCPUs (Intel Xeon 6975P-C).", "Together these used 39 vCPU-minutes."]}}